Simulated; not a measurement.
{"formula": "AuGa2", "space_group": "Fm-3m", "property": "relaxed structure and ground state", "method": {"name": "rev-vdW-DF2", "program": "VASP 6.6.1", "in_general": "The crystal is relaxed with density functional theory in VASP, a plane-wave PAW code, using rev-vdW-DF2, a nonlocal van der Waals functional, with spin. DFT starts from a learned potential's guess (PET-MAD or PET-OMat) where that lies near the starting structure, and from the starting structure too where the guess goes far. A few collinear magnetic orders are tried wherever a moment survives, and the relaxation keeps the starting symmetry unless such an order lowers it. All this is at 0 K, for perfectly ordered crystals, without zero-point energy, spin–orbit coupling or a Hubbard U. VASP gives the energies, forces and stresses, and our own optimiser moves the atoms and the cell, with the stress corrected for the finite cutoff."}, "values": {"volume_Å3_per_atom": 19.7, "density_g_per_cm3": 9.45, "formation_energy_eV_per_atom": -0.217, "band_gap_eV": 0.0, "magnetic_order": "none"}, "structure": {"cell": {"a": 6.183}, "sites": [["Au", "4a", 0, 0, 0], ["Ga", "8c", 0.25, 0.25, 0.25]], "relaxed_in": "rev-vdW-DF2", "starting_structure": "a measured one from the Crystallography Open Database", "before_relaxation": {"space_group": "Fm-3m", "cell": {"a": 6.063}, "sites": [["Au", "4a", 0, 0, 0], ["Ga", "8c", 0.25, 0.25, 0.25]]}}, "measured": ["Measured at an unlisted temperature: a = 6.063 Å (Wyckoff, Crystal Structures, volume 1, 1963; COD 9009000). The relaxed volume is 6.1% larger."], "notes_on_the_results": {"notes": ["Relaxed AuGa₂: space group Fm-3m, 3 atoms in the primitive cell, 19.70 Å³ per atom, 9.45 g/cm³", "Neighbours: Au has 8 Ga at 2.68 Å [cube]. Ga has 4 Au at 2.68 Å and 6 Ga at 3.09 Å.", "Formation energy: −0.217 eV per atom, from fcc Au (space group Fm-3m) and α-Ga (space group Cmce).", "Magnetism: no moments. No lower state came from starting with parallel spins.", "Band gap (rev-vdW-DF2): none, so it is a metal. The density of states at the Fermi level, averaged over about 0.1 eV, is 0.32 per eV per atom."]}, "run_times": {"this_calculation": ["VASP, rev-vdW-DF2 single point, 3 runs (3 atoms, light settings): from 13 s (7×7×7 k-mesh) to 22 s (5×5×5 k-mesh, spin-polarised) on 16 vCPUs (AMD EPYC), summing to 55 s.", "The learned potential PET-OMat, finite-difference Hessian to precondition DFT's relaxation, 2 runs (3 atoms): 12 to 13 s each on 4 vCPUs (AMD EPYC).", "VASP, rev-vdW-DF2 relaxation, 2 runs (3 atoms, 3 steps): 32 s (7×7×7 k-mesh) and 53 s (12×12×12 k-mesh) on 16 vCPUs (AMD EPYC).", "VASP, rev-vdW-DF2 single point with band energies (3 atoms, 9×9×9 k-mesh, bands at 72 k-points): 35 s on 16 vCPUs (AMD EPYC).", "Together these used 48 vCPU-minutes."]}}